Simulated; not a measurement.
{"material": "monolayer ZrS₂ on Pt₃Sn(111)", "family": "contacts to monolayer semiconductors", "design": {"channel": "ZrS2", "contact": "Pt3Sn", "face": null}, "system": "monolayer ZrS₂ on Pt₃Sn(111)", "channel": "ZrS₂", "contact": "Pt₃Sn", "contact_structure": "L1₂", "contact_face": "(111)", "method": "One unstrained sheet on a slab of the contact, relaxed in r²SCAN+rVV10 by our DFT code, with 0.1 eV of Gaussian smearing, from a structure that the learned potential PET-MAD had chosen and relaxed. The free sheet's HSE06 band edges, with spin–orbit shifts from r²SCAN in VASP, are placed by the electrostatic potential at the sheet's innermost atoms. The values are the cells' weighted mean.", "check_against_measurements": {"summary": "Against published spectra of 18 monolayers on clean conductors (such as those of Bruix et al.), hole barriers were 0.20 eV off (root mean square, and 0.64 at worst), and the change from one channel to another 0.13 eV off, while three monolayer transistors' electron barriers (Xing et al. and Liu et al.) were 0.16 to 0.63 eV under the calculated ones. The change from one contact to another is much less sure: in those spectra it was 0.23 eV off, no better than predicting no change (0.20), and in devices, mostly of thicker flakes that were calculated as one sheet, it was 0.34 eV off against 0.42, a gain that rests on one laboratory's series, with only 5 of 14 large calculated changes measured at half their size or more. One more measured contact gave no result, as its relaxation didn't settle. A later comparison, with one spectrum each of MoSSe, WSSe, PtTe₂, phosphorene, arsenene and PbI₂ (such as that of Sakano et al.), was worse: their hole barriers were 0.38 eV off (0.73 for phosphorene), and a change of channel 0.41 eV, against 0.73 for predicting none. Beyond those, only the dichalcogenides of Mo and W, PtSe₂, InSe and GaSe were compared. The other properties, the metallic compounds and most of the other contacts weren't.", "properties": {"electron barrier": {"bar": "missed, with an error of 0.23 eV in a change of contact in spectra, against 0.20 for predicting no change, though it met the bar in devices and, over all the spectra, for a change of channel", "least_change_taken_as_resolved": "0.45 eV"}, "hole barrier": {"bar": "missed, with an error of 0.23 eV in a change of contact in spectra, against 0.20 for predicting no change, though it met the bar in devices and, over all the spectra, for a change of channel", "least_change_taken_as_resolved": "0.45 eV"}}, "failed": {"a barrier's change between two contacts, against spectra": "an error in a change of 0.23 eV, against a bar of 0.40 and 0.20 for predicting no change, though it beat that against devices"}}, "limits": "This is an ideal, clean and static contact to an undoped sheet, unlike a metal that is evaporated straight onto one. The free sheet's edges are moved rigidly, which leaves out the contact's screening of the gap and the mixing of their states. Barriers read from transistors can be far lower. Only pure Fe, Co and Ni have spin, and no charge density wave is looked for, though a contact's free top layer can relax into one. The sheet can shift one thin slab's work function by up to about 0.3 eV.", "caution": "Some of these results are doubtful; see the notes after them.", "definitions": "The electron barrier is the sheet's conduction edge less the Fermi level, and the hole barrier the Fermi level less its valence edge. The spacing is between the two facing planes of atoms. The work of separation parts the two without letting either relax.", "free_sheet": {"structure": "1T", "lattice_A": [3.678, 3.678], "ionisation_energy_eV": 7.059, "electron_affinity_eV": 5.073}, "values": {"electron_barrier_eV": 0.475, "hole_barrier_eV": 1.511, "work_function_of_slab_underside_eV": 5.214, "vacuum_level_change_on_adding_sheet_eV": 0.068, "rigid_work_of_separation_J_per_m2": 1.046, "spacing_between_outer_planes_A": 2.416}, "cells": [{"contact_thickness": "4 planes", "contact_strains": [-0.0092, -0.0092], "area_A2": 82.01, "weight": 0.5, "values": {"electron_barrier_eV": 0.478, "hole_barrier_eV": 1.508, "work_function_of_slab_underside_eV": 5.221, "vacuum_level_change_on_adding_sheet_eV": 0.057, "rigid_work_of_separation_J_per_m2": 1.068, "spacing_between_outer_planes_A": 2.409}, "largest_force_eV_per_A": 0.019, "structure_from_learned_potential": {"cell_A": [[-1.839, 9.556, 0.0], [-7.356, -6.371, 0.0], [0.0, 0.0, 26.738]], "symbols": ["Zr", "S", "S", "Zr", "S", "S", "Zr", "S", "S", "Zr", "S", "S", "Zr", "S", "S", "Zr", "S", "S", "Zr", "S", "S", "Pt", "Pt", "Pt", "Pt", "Pt", "Pt", "Pt", "Pt", "Pt", "Sn", "Sn", "Sn", "Pt", "Pt", "Pt", "Pt", "Pt", "Pt", "Pt", "Pt", "Pt", "Sn", "Sn", "Sn", "Pt", "Pt", "Pt", "Pt", "Pt", "Pt", "Pt", "Pt", "Pt", "Sn", "Sn", "Sn", "Pt", "Pt", "Pt", "Pt", "Pt", "Pt", "Pt", "Pt", "Pt", "Sn", "Sn", "Sn"], "positions_A": [[-13.801, -0.541, 18.462], [-13.809, 1.691, 19.637], [-12.123, 0.465, 16.722], [-15.608, 2.621, 18.047], [-15.62, 4.633, 19.736], [-13.76, 3.883, 16.721], [-11.953, 2.649, 18.136], [-11.856, 4.736, 19.634], [-9.982, 3.597, 16.721], [-13.789, 5.845, 18.456], [-13.672, 8.036, 19.736], [-12.141, 6.893, 16.686], [-8.263, 2.642, 18.456], [-8.403, 4.832, 19.738], [-6.436, 3.713, 17.023], [-10.148, 5.829, 18.048], [-10.116, 7.96, 19.464], [-8.178, 6.734, 16.691], [-11.94, 9.055, 18.041], [-12.033, 11.078, 19.632], [-10.021, 10.245, 16.687], [-0.112, 0.071, 14.327], [-3.728, 4.187, 14.306], [-5.593, -1.087, 14.173], [-2.7, 6.844, 14.174], [-4.609, 1.462, 14.323], [-6.357, -3.735, 14.306], [-7.383, 1.132, 14.308], [-1.82, 2.202, 14.173], [-3.557, -3.125, 14.328], [-2.759, -0.528, 14.088], [-6.434, 3.715, 14.217], [-0.918, 4.777, 14.081], [-6.13, 2.124, 11.866], [-0.613, 3.185, 11.866], [-2.452, -2.124, 11.866], [-7.05, -0.531, 11.866], [-1.533, 0.531, 11.866], [-5.211, 4.778, 11.866], [-4.291, 0.0, 11.866], [-7.969, 4.247, 11.866], [-2.452, 5.309, 11.866], [-8.889, 1.593, 11.968], [-3.372, 2.654, 11.968], [-5.211, -2.654, 11.968], [-3.065, 1.062, 9.568], [-6.743, 5.309, 9.568], [-8.582, 0.0, 9.568], [-3.985, -1.593, 9.568], [-7.663, 2.654, 9.568], [-2.146, 3.716, 9.568], [-3.065, 8.494, 9.568], [-4.904, 3.185, 9.568], [-6.743, -2.124, 9.568], [-5.824, 0.531, 9.508], [-7.663, -4.778, 9.508], [-3.985, 5.84, 9.508], [-1.839, 9.556, 7.275], [-3.678, 4.247, 7.275], [-5.517, -1.062, 7.275], [-2.759, 6.902, 7.275], [-4.598, 1.593, 7.275], [-6.437, -3.716, 7.275], [-7.356, 1.062, 7.275], [-1.839, 2.124, 7.275], [-3.678, -3.185, 7.275], [-2.759, -0.531, 7.0], [-6.437, 3.716, 7.0], [-0.92, 4.778, 7.0]]}, "structure_after_dft": {"cell_A": [[-1.839, 9.556, 0.0], [-7.356, -6.371, 0.0], [0.0, 0.0, 26.738]], "symbols": ["Zr", "S", "S", "Zr", "S", "S", "Zr", "S", "S", "Zr", "S", "S", "Zr", "S", "S", "Zr", "S", "S", "Zr", "S", "S", "Pt", "Pt", "Pt", "Pt", "Pt", "Pt", "Pt", "Pt", "Pt", "Sn", "Sn", "Sn", "Pt", "Pt", "Pt", "Pt", "Pt", "Pt", "Pt", "Pt", "Pt", "Sn", "Sn", "Sn", "Pt", "Pt", "Pt", "Pt", "Pt", "Pt", "Pt", "Pt", "Pt", "Sn", "Sn", "Sn", "Pt", "Pt", "Pt", "Pt", "Pt", "Pt", "Pt", "Pt", "Pt", "Sn", "Sn", "Sn"], "positions_A": [[-13.785, -0.541, 18.442], [-13.87, 1.711, 19.557], [-12.18, 0.496, 16.686], [-15.589, 2.589, 17.822], [-15.636, 4.582, 19.628], [-13.711, 3.924, 16.686], [-11.956, 2.652, 18.155], [-11.813, 4.78, 19.557], [-9.976, 3.536, 16.687], [-13.806, 5.833, 18.442], [-13.626, 8.056, 19.628], [-12.24, 6.863, 16.573], [-8.276, 2.664, 18.442], [-8.444, 4.874, 19.628], [-6.439, 3.714, 17.012], [-10.193, 5.83, 17.823], [-10.116, 7.961, 19.224], [-8.104, 6.669, 16.574], [-11.924, 9.093, 17.822], [-12.023, 11.02, 19.557], [-10.005, 10.35, 16.574], [-0.152, 0.064, 14.334], [-3.769, 4.204, 14.324], [-5.633, -1.09, 14.266], [-2.677, 6.814, 14.267], [-4.578, 1.428, 14.335], [-6.356, -3.772, 14.324], [-7.348, 1.16, 14.323], [-1.806, 2.237, 14.267], [-3.547, -3.087, 14.334], [-2.759, -0.531, 14.119], [-6.438, 3.716, 14.297], [-0.92, 4.778, 14.119], [-6.13, 2.124, 11.918], [-0.613, 3.185, 11.918], [-2.452, -2.124, 11.918], [-7.05, -0.531, 11.918], [-1.533, 0.531, 11.918], [-5.211, 4.778, 11.918], [-4.291, 0.0, 11.918], [-7.969, 4.247, 11.918], [-2.452, 5.309, 11.918], [-8.889, 1.593, 11.978], [-3.372, 2.654, 11.978], [-5.211, -2.654, 11.978], [-3.065, 1.062, 9.623], [-6.743, 5.309, 9.623], [-8.582, 0.0, 9.623], [-3.985, -1.593, 9.623], [-7.663, 2.654, 9.623], [-2.146, 3.716, 9.623], [-3.065, 8.494, 9.623], [-4.904, 3.185, 9.623], [-6.743, -2.124, 9.623], [-5.824, 0.531, 9.516], [-7.663, -4.778, 9.516], [-3.985, 5.84, 9.516], [-1.839, 9.556, 7.303], [-3.678, 4.247, 7.303], [-5.517, -1.062, 7.303], [-2.759, 6.902, 7.303], [-4.598, 1.593, 7.303], [-6.437, -3.716, 7.303], [-7.356, 1.062, 7.303], [-1.839, 2.124, 7.303], [-3.678, -3.185, 7.303], [-2.759, -0.531, 7.064], [-6.437, 3.716, 7.064], [-0.92, 4.778, 7.064]]}}, {"contact_thickness": "5 planes", "contact_strains": [-0.0092, -0.0092], "area_A2": 82.01, "weight": 0.5, "values": {"electron_barrier_eV": 0.472, "hole_barrier_eV": 1.514, "work_function_of_slab_underside_eV": 5.207, "vacuum_level_change_on_adding_sheet_eV": 0.079, "rigid_work_of_separation_J_per_m2": 1.024, "spacing_between_outer_planes_A": 2.424}, "largest_force_eV_per_A": 0.03, "structure_from_learned_potential": {"cell_A": [[-1.839, 9.556, 0.0], [-7.356, -6.371, 0.0], [0.0, 0.0, 29.107]], "symbols": ["Zr", "S", "S", "Zr", "S", "S", "Zr", "S", "S", "Zr", "S", "S", "Zr", "S", "S", "Zr", "S", "S", "Zr", "S", "S", "Pt", "Pt", "Pt", "Pt", "Pt", "Pt", "Pt", "Pt", "Pt", "Sn", "Sn", "Sn", "Pt", "Pt", "Pt", "Pt", "Pt", "Pt", "Pt", "Pt", "Pt", "Sn", "Sn", "Sn", "Pt", "Pt", "Pt", "Pt", "Pt", "Pt", "Pt", "Pt", "Pt", "Sn", "Sn", "Sn", "Pt", "Pt", "Pt", "Pt", "Pt", "Pt", "Pt", "Pt", "Pt", "Sn", "Sn", "Sn", "Pt", "Pt", "Pt", "Pt", "Pt", "Pt", "Pt", "Pt", "Pt", "Sn", "Sn", "Sn"], "positions_A": [[-11.929, -1.628, 20.421], [-11.941, 0.386, 22.107], [-10.082, -0.369, 19.089], [-13.781, 1.577, 20.823], [-13.921, 3.77, 22.1], [-11.954, 2.648, 19.389], [-10.111, 1.595, 20.821], [-9.992, 3.788, 22.099], [-8.465, 2.643, 19.049], [-11.961, 4.766, 20.826], [-11.967, 6.996, 22.006], [-10.285, 5.773, 19.086], [-6.47, 1.58, 20.408], [-6.441, 3.709, 21.829], [-4.5, 2.49, 19.058], [-8.262, 4.806, 20.401], [-8.354, 6.826, 21.997], [-6.338, 5.995, 19.053], [-10.113, 7.956, 20.502], [-10.016, 10.043, 21.999], [-8.142, 8.901, 19.088], [-0.057, -0.063, 16.671], [-3.756, 4.217, 16.534], [-5.631, -0.99, 16.696], [-2.764, 6.762, 16.692], [-4.52, 1.574, 16.675], [-6.375, -3.774, 16.538], [-7.339, 1.144, 16.539], [-1.719, 2.185, 16.695], [-3.701, -3.112, 16.672], [-2.76, -0.532, 16.586], [-6.436, 3.716, 16.445], [-0.917, 4.778, 16.452], [-6.13, 2.124, 14.227], [-0.613, 3.185, 14.227], [-2.452, -2.124, 14.227], [-7.05, -0.531, 14.227], [-1.533, 0.531, 14.227], [-5.211, 4.778, 14.227], [-4.291, 0.0, 14.227], [-7.969, 4.247, 14.227], [-2.452, 5.309, 14.227], [-8.889, 1.593, 14.326], [-3.372, 2.654, 14.326], [-5.211, -2.654, 14.326], [-3.065, 1.062, 11.913], [-6.743, 5.309, 11.913], [-8.582, 0.0, 11.913], [-3.985, -1.593, 11.913], [-7.663, 2.654, 11.913], [-2.146, 3.716, 11.913], [-3.065, 8.494, 11.913], [-4.904, 3.185, 11.913], [-6.743, -2.124, 11.913], [-5.824, 0.531, 11.882], [-7.663, -4.778, 11.882], [-3.985, 5.84, 11.882], [-1.839, 9.556, 9.583], [-3.678, 4.247, 9.583], [-5.517, -1.062, 9.583], [-2.759, 6.902, 9.583], [-4.598, 1.593, 9.583], [-6.437, -3.716, 9.583], [-7.356, 1.062, 9.583], [-1.839, 2.124, 9.583], [-3.678, -3.185, 9.583], [-2.759, -0.531, 9.571], [-6.437, 3.716, 9.571], [-0.92, 4.778, 9.571], [-6.13, 2.124, 7.299], [-0.613, 3.185, 7.299], [-2.452, -2.124, 7.299], [-7.05, -0.531, 7.299], [-1.533, 0.531, 7.299], [-5.211, 4.778, 7.299], [-4.291, 0.0, 7.299], [-6.13, -5.309, 7.299], [-2.452, 5.309, 7.299], [-1.533, 7.963, 7.0], [-3.372, 2.654, 7.0], [-5.211, -2.654, 7.0]]}, "structure_after_dft": {"cell_A": [[-1.839, 9.556, 0.0], [-7.356, -6.371, 0.0], [0.0, 0.0, 29.107]], "symbols": ["Zr", "S", "S", "Zr", "S", "S", "Zr", "S", "S", "Zr", "S", "S", "Zr", "S", "S", "Zr", "S", "S", "Zr", "S", "S", "Pt", "Pt", "Pt", "Pt", "Pt", "Pt", "Pt", "Pt", "Pt", "Sn", "Sn", "Sn", "Pt", "Pt", "Pt", "Pt", "Pt", "Pt", "Pt", "Pt", "Pt", "Sn", "Sn", "Sn", "Pt", "Pt", "Pt", "Pt", "Pt", "Pt", "Pt", "Pt", "Pt", "Sn", "Sn", "Sn", "Pt", "Pt", "Pt", "Pt", "Pt", "Pt", "Pt", "Pt", "Pt", "Sn", "Sn", "Sn", "Pt", "Pt", "Pt", "Pt", "Pt", "Pt", "Pt", "Pt", "Pt", "Sn", "Sn", "Sn"], "positions_A": [[-11.914, -1.648, 20.224], [-11.952, 0.347, 21.999], [-10.041, -0.328, 19.045], [-13.799, 1.594, 20.798], [-13.951, 3.8, 21.999], [-11.955, 2.651, 19.368], [-10.118, 1.581, 20.798], [-9.961, 3.804, 21.998], [-8.54, 2.616, 18.942], [-11.947, 4.775, 20.799], [-12.02, 7.016, 21.931], [-10.334, 5.797, 19.045], [-6.503, 1.578, 20.222], [-6.438, 3.712, 21.621], [-4.437, 2.439, 18.943], [-8.253, 4.835, 20.222], [-8.346, 6.781, 21.93], [-6.334, 6.081, 18.942], [-10.116, 7.959, 20.504], [-9.98, 10.081, 21.93], [-8.134, 8.852, 19.045], [-0.085, -0.04, 16.671], [-3.792, 4.22, 16.601], [-5.663, -1.0, 16.675], [-2.739, 6.743, 16.674], [-4.52, 1.538, 16.671], [-6.355, -3.802, 16.602], [-7.322, 1.175, 16.603], [-1.71, 2.22, 16.675], [-3.669, -3.092, 16.67], [-2.758, -0.531, 16.678], [-6.436, 3.716, 16.479], [-0.919, 4.778, 16.483], [-6.13, 2.124, 14.262], [-0.613, 3.185, 14.262], [-2.452, -2.124, 14.262], [-7.05, -0.531, 14.262], [-1.533, 0.531, 14.262], [-5.211, 4.778, 14.262], [-4.291, 0.0, 14.262], [-7.969, 4.247, 14.262], [-2.452, 5.309, 14.262], [-8.889, 1.593, 14.337], [-3.372, 2.654, 14.337], [-5.211, -2.654, 14.337], [-3.065, 1.062, 11.957], [-6.743, 5.309, 11.957], [-8.582, 0.0, 11.957], [-3.985, -1.593, 11.957], [-7.663, 2.654, 11.957], [-2.146, 3.716, 11.957], [-3.065, 8.494, 11.957], [-4.904, 3.185, 11.957], [-6.743, -2.124, 11.957], [-5.824, 0.531, 11.902], [-7.663, -4.778, 11.902], [-3.985, 5.84, 11.902], [-1.839, 9.556, 9.631], [-3.678, 4.247, 9.631], [-5.517, -1.062, 9.631], [-2.759, 6.902, 9.631], [-4.598, 1.593, 9.631], [-6.437, -3.716, 9.631], [-7.356, 1.062, 9.631], [-1.839, 2.124, 9.631], [-3.678, -3.185, 9.631], [-2.759, -0.531, 9.555], [-6.437, 3.716, 9.555], [-0.92, 4.778, 9.555], [-6.13, 2.124, 7.321], [-0.613, 3.185, 7.321], [-2.452, -2.124, 7.321], [-7.05, -0.531, 7.321], [-1.533, 0.531, 7.321], [-5.211, 4.778, 7.321], [-4.291, 0.0, 7.321], [-6.13, -5.309, 7.321], [-2.452, 5.309, 7.321], [-1.533, 7.963, 7.048], [-3.372, 2.654, 7.048], [-5.211, -2.654, 7.048]]}}], "notes_on_the_results": {"notes": ["the sheet is chemically bound, by over 1 J/m², so mixed states may lie in its gap, and the barriers only say where the free sheet's edges would lie"]}, "run_times": ["starting structure from the learned potential PET-MAD, 2 runs (69 to 81 atoms): 60 to 70 s each on 16 vCPUs (AMD EPYC).", "r²SCAN+rVV10 relaxation in our DFT code, 2 runs (69 to 81 atoms): 494 to 582 s each on 16 vCPUs (Intel Xeon).", "r²SCAN+rVV10 single point in our DFT code, 2 runs (69 to 81 atoms): 103 to 260 s each on 60 vCPUs (AMD EPYC).", "r²SCAN+rVV10 single points on the whole and its two parts in our DFT code, 2 runs (69 to 81 atoms): 294 to 480 s each on 16 vCPUs (Intel Xeon)."]}